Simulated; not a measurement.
{"material": "amorphous Si₈₁Mg₁₉ oxide", "family": "silicate glasses and oxynitrides", "design": {"base": "Si", "second": "Mg", "second_percent": 19, "third": null, "third_percent": 0, "fourth": null, "fourth_percent": 0, "nitrogen": 0}, "nominal_atomic_percent": {"Mg": 6.76, "O": 64.41, "Si": 28.83}, "method": "One cell of this glass, which learned potentials quenched from the melt and DFT then relaxed. One cell's values scatter about the glass's. Springs kept the hot anions from pairing. So fast a quench leaves more disorder than a real glass has, and the composition may really crystallise or unmix. VASP then calculated the cells in r²SCAN+rVV10 at one k-point, without spin. A cell counts as relaxed if no force is over 0.15 eV/Å. A learned potential proposes how the ions follow a strain or a field, and directions in which it slides are pinned. That can leave one cell's modulus a fifth too high. The moduli are Voigt's averages, an upper bound. Neighbours are counted within 1.32 times the cation's usual distance to its three nearest anions, and their means are over the cations. The mean bond length averages each kind of bond's median. The formation energy is from the elements' crystals and molecules, whose runs had their own cutoff and k-meshes, with no correction. The electrons' responses are plain r²SCAN's. The spectrum is of independent electrons on a finer mesh, with the empty bands raised by HSE06's shift. Tauc's line is fitted where α is 30,000 to 200,000 per cm, and no gap is given where it ends well below the cells' lowest transitions. The index is at 633 nm, from ε∞ in a finite field, with that spectrum's dispersion.", "check_against_measurements": {"summary": "Against measurements on dense films and bulk glasses of oxides and oxynitrides, this method's mean error, and its root-mean-square error in a change, were: density 1% low and 5% (45 cases); Young's modulus 18% low and 21% (29 cases); index 1% high and 3% (34 cases); dielectric constant κ 3% low and 37% (76 cases); Tauc gap 13% low and 23% (31 cases, and 1 with no value). Over amorphous materials of all sorts, they were 1% high and 2% for 50 bond lengths, and 1% high and 13% for 53 coordination numbers. No formation energy or thermal conductivity was compared.", "properties": {"density": {"bar": "met", "least_change_taken_as_resolved": "12%"}, "Young's modulus": {"bar": "missed, with an error in a change of 21% (23% among films), against a bar of 11% and 64% for predicting no change", "least_change_taken_as_resolved": "26%"}, "refractive index": {"bar": "missed, with an error in a change of 4.1% among films, against a bar of 3.5% and 19% for predicting no change", "least_change_taken_as_resolved": "7%"}, "dielectric constant κ": {"bar": "missed, with an error in a change of 37% (45% among films), against a bar of 15% and 90% for predicting no change", "least_change_taken_as_resolved": "57%"}, "Tauc gap": {"bar": "missed, with an error in a change of 23%, against a bar of 9% and 39% for predicting no change", "least_change_taken_as_resolved": "26%"}, "mean bond length": {"bar": "missed, with an error in a change of 2.7% among films, against a bar of 2% and 22% for predicting no change", "least_change_taken_as_resolved": "4%"}, "mean coordination number": {"bar": "missed, with an error in a change of 13% (15% among films), against a bar of 10% and 69% for predicting no change", "least_change_taken_as_resolved": "17%"}}}, "atoms_in_the_cell": {"Mg": 6, "O": 64, "Si": 29}, "density_g_per_cm3": 2.567, "youngs_modulus_gpa": 93.37, "mean_coordination": 4.2, "mean_bond_length_angstrom": 1.711, "formation_energy_ev_per_atom": -2.967, "static_dielectric_constant": 4.883, "refractive_index": 1.54, "tauc_gap_ev": 6.833, "bulk_modulus_gpa": 52.481, "shear_modulus_gpa": 38.792, "electronic_dielectric_constant": 2.344, "hse06_gap_between_levels_at_gamma_ev": 5.727, "failures": [], "structure_from_the_learned_potential": {"cubic_cell_side_angstrom": 10.909, "positions_angstrom": {"Mg": [[8.807, 1.655, 9.385], [0.369, 8.197, 0.566], [10.065, 10.046, 10.127], [6.951, 7.941, 6.86], [5.656, 10.77, 0.874], [4.15, 8.623, 10.541]], "O": [[4.855, 1.945, 4.717], [6.891, 0.367, 5.038], [9.111, 10.299, 5.999], [1.83, 5.021, 2.532], [0.62, 8.857, 9.63], [4.545, 10.279, 4.63], [2.447, 8.356, 0.637], [2.581, 8.839, 5.453], [10.614, 10.081, 1.133], [0.715, 3.302, 1.281], [3.709, 7.285, 2.793], [10.458, 5.459, 3.721], [5.714, 6.343, 1.319], [10.852, 0.816, 3.398], [8.246, 8.11, 5.068], [9.819, 5.246, 1.165], [5.177, 7.578, 7.248], [9.298, 2.857, 0.223], [9.225, 9.73, 3.327], [2.112, 0.463, 4.826], [5.592, 4.546, 7.29], [8.269, 10.606, 9.663], [3.129, 8.268, 8.797], [7.699, 3.768, 5.94], [1.037, 7.449, 2.527], [8.803, 3.492, 2.774], [6.879, 9.997, 7.394], [0.071, 4.426, 9.801], [3.675, 3.299, 8.712], [1.273, 2.056, 7.397], [7.999, 1.421, 7.236], [7.038, 2.307, 9.497], [9.455, 7.867, 10.71], [3.681, 3.707, 3.076], [8.092, 6.033, 3.149], [1.095, 7.857, 7.265], [0.305, 4.472, 7.089], [5.811, 0.542, 2.599], [1.551, 6.489, 4.917], [7.009, 6.227, 5.666], [1.174, 2.86, 4.832], [9.461, 6.144, 8.533], [4.866, 6.801, 9.806], [10.648, 0.833, 9.196], [7.448, 6.094, 10.242], [4.771, 1.814, 10.688], [5.14, 8.906, 1.339], [6.858, 2.675, 1.193], [3.488, 3.77, 5.974], [7.731, 8.158, 8.729], [6.172, 7.705, 3.543], [3.02, 3.529, 0.486], [5.749, 9.801, 9.909], [9.951, 2.476, 5.971], [1.788, 10.449, 7.985], [5.555, 4.467, 4.599], [2.527, 9.642, 2.965], [10.867, 8.573, 5.037], [3.332, 5.726, 7.852], [9.112, 3.515, 8.212], [2.159, 1.937, 2.591], [5.571, 4.329, 10.515], [2.27, 1.436, 9.784], [8.747, 0.928, 1.873]], "Si": [[1.294, 7.903, 5.671], [2.97, 10.056, 4.477], [3.376, 2.56, 10.156], [8.643, 2.834, 6.798], [7.398, 6.967, 4.236], [4.153, 7.051, 8.288], [6.122, 2.802, 10.643], [8.614, 7.058, 9.652], [4.28, 3.439, 4.513], [1.039, 6.036, 3.434], [5.213, 7.586, 2.238], [1.323, 1.514, 3.875], [10.24, 4.721, 8.391], [9.291, 5.04, 2.698], [1.232, 0.96, 8.607], [1.626, 8.884, 8.422], [9.952, 10.844, 2.37], [0.543, 3.0, 6.319], [7.097, 9.717, 9.054], [5.916, 5.874, 10.701], [3.966, 4.272, 7.455], [8.399, 2.463, 1.576], [6.41, 4.721, 5.914], [9.434, 9.232, 4.825], [7.689, 0.086, 6.375], [2.324, 3.502, 2.001], [5.526, 0.584, 4.131], [10.53, 3.965, 0.386], [2.506, 8.211, 2.219]]}}, "structure_relaxed_by_dft": {"cubic_cell_side_angstrom": 10.867, "positions_angstrom": {"Mg": [[8.768, 1.655, 9.341], [0.36, 8.16, 0.575], [10.015, 10.016, 10.107], [6.919, 7.92, 6.83], [5.617, 10.757, 0.844], [4.123, 8.607, 10.499]], "O": [[4.863, 1.952, 4.712], [6.897, 0.372, 5.001], [9.115, 10.274, 5.992], [1.82, 4.996, 2.485], [0.607, 8.827, 9.602], [4.542, 10.247, 4.619], [2.433, 8.336, 0.636], [2.587, 8.792, 5.466], [10.597, 10.044, 1.135], [0.699, 3.25, 1.278], [3.691, 7.256, 2.794], [10.43, 5.414, 3.729], [5.708, 6.326, 1.324], [10.805, 0.812, 3.404], [8.22, 8.091, 5.074], [9.795, 5.232, 1.165], [5.148, 7.538, 7.201], [9.247, 2.853, 0.211], [9.193, 9.68, 3.317], [2.104, 0.467, 4.842], [5.57, 4.522, 7.269], [8.216, 10.578, 9.652], [3.109, 8.237, 8.767], [7.665, 3.747, 5.889], [1.025, 7.415, 2.524], [8.759, 3.472, 2.772], [6.861, 9.963, 7.358], [0.088, 4.413, 9.76], [3.667, 3.248, 8.669], [1.276, 2.061, 7.359], [7.983, 1.423, 7.216], [6.996, 2.307, 9.437], [9.395, 7.855, 10.692], [3.658, 3.678, 3.056], [8.074, 6.026, 3.14], [1.078, 7.784, 7.25], [0.322, 4.482, 7.045], [5.8, 0.553, 2.577], [1.579, 6.437, 4.899], [6.997, 6.207, 5.662], [1.182, 2.871, 4.786], [9.437, 6.151, 8.497], [4.856, 6.79, 9.771], [10.587, 0.831, 9.139], [7.427, 6.042, 10.196], [4.748, 1.779, 10.653], [5.112, 8.888, 1.338], [6.816, 2.664, 1.183], [3.463, 3.756, 5.949], [7.677, 8.131, 8.708], [6.149, 7.693, 3.549], [2.994, 3.501, 0.462], [5.691, 9.781, 9.855], [9.924, 2.48, 5.932], [1.755, 10.394, 7.913], [5.521, 4.483, 4.57], [2.499, 9.607, 2.984], [10.845, 8.519, 5.012], [3.306, 5.689, 7.849], [9.085, 3.524, 8.173], [2.166, 1.89, 2.566], [5.518, 4.313, 10.475], [2.252, 1.387, 9.739], [8.711, 0.914, 1.854]], "Si": [[1.305, 7.844, 5.66], [2.965, 10.018, 4.492], [3.351, 2.516, 10.106], [8.617, 2.836, 6.763], [7.378, 6.951, 4.232], [4.132, 7.023, 8.257], [6.084, 2.793, 10.591], [8.575, 7.038, 9.621], [4.262, 3.433, 4.492], [1.049, 5.996, 3.42], [5.195, 7.568, 2.24], [1.328, 1.503, 3.863], [10.217, 4.728, 8.349], [9.261, 5.015, 2.698], [1.213, 0.946, 8.548], [1.605, 8.838, 8.386], [9.918, 10.799, 2.366], [0.557, 3.009, 6.277], [7.052, 9.692, 9.021], [5.892, 5.852, 10.663], [3.946, 4.244, 7.431], [8.355, 2.448, 1.568], [6.381, 4.706, 5.889], [9.419, 9.198, 4.819], [7.68, 0.095, 6.347], [2.31, 3.465, 1.979], [5.523, 0.59, 4.112], [10.491, 3.944, 0.38], [2.491, 8.188, 2.219]]}}, "run_times": ["melt and quench on the learned potential PET-MAD-S 1.6 (with VASP's single points, to correct its pressure), 6 runs (99 to 101 atoms): 4,911 to 7,705 s each on 4 vCPUs (AMD EPYC).", "r²SCAN+rVV10 relaxation in VASP, 6 runs (99 to 101 atoms): 241 to 731 s each on 16 vCPUs (AMD EPYC, Intel Xeon).", "r²SCAN response to a field in VASP, 4 runs (99 to 101 atoms): 830 to 1,248 s each on 16 vCPUs (AMD EPYC).", "r²SCAN+rVV10 force constants in VASP, 4 runs (99 to 101 atoms): 425 to 629 s each on 16 vCPUs (AMD EPYC).", "r²SCAN+rVV10 elastic constants in VASP, 6 runs (99 to 101 atoms): 661 to 1,110 s each on 16 vCPUs (AMD EPYC, Intel Xeon).", "HSE06 levels in VASP, 4 runs (99 to 101 atoms): 116 to 220 s each on 16 vCPUs (AMD EPYC, Intel Xeon).", "r²SCAN optical spectrum in VASP, 4 runs (99 to 101 atoms): 326 to 605 s each on 16 vCPUs (AMD EPYC, Intel Xeon).", "r²SCAN response to a field in VASP (again, by damped steps, as the Born charges had missed their sum rule), 2 runs (101 atoms): 1,341 to 1,586 s each on 16 vCPUs (AMD EPYC)."]}